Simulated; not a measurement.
{"formula": "Cs2SrYbSb2", "space_group": "P-4m2", "property": "electric field gradients and quadrupole couplings", "method": {"name": "r²SCAN+rVV10", "program": "dft", "known_error": "In our tests on 74 crystals, 83 quadrupole couplings of various elements lay typically 10% from the measured ones, and within 25% four times in five, though small ones can be far off."}, "notes": ["The gradients are for atoms at rest. Vzz is the tensor's principal value of largest size. A coupling is the size of eQVzz/h, for the isotope's tabulated quadrupole moment Q (Stone, IAEA, INDC(NDS)-0833, 2021).", "Spin–orbit coupling is left out, which can move the gradients at and beside Yb and Sb. In our tests it moved some heavy elements' by next to nothing, and Bi's in Bi₂Se₃ by over half.", "The remaining notes are on the crystal's structure and ground state.", "r²SCAN binds trivalent Yb too weakly, by about 0.6 eV for each Yb atom beyond its usual error, and divalent YbCl₂ by 0.4, in our tests against measurement.", "r²SCAN puts ytterbium's filled 4f states too high, so the real gap may be much wider than r²SCAN's.", "With spin–orbit coupling a gap in r²SCAN+rVV10 is usually too narrow, so it needn't be nearer the real one than the gap without."], "values": {"sites": {"Cs": {"Vzz_1e21_V_per_m2": -0.41, "asymmetry": 0.35, "isotope": "133Cs", "quadrupole_coupling_size_MHz": 0.034, "highest_NQR_line_MHz": 0.007}, "Sr": {"Vzz_1e21_V_per_m2": 3.3, "asymmetry": 0.0, "isotope": "87Sr", "quadrupole_coupling_size_MHz": 24.3, "highest_NQR_line_MHz": 4.05}, "Yb": {"Vzz_1e21_V_per_m2": null}, "Sb": {"Vzz_1e21_V_per_m2": -6.88, "asymmetry": 0.12, "Vzz_axis": "at right angles to c", "isotope": "121Sb", "quadrupole_coupling_size_MHz": 90.4, "highest_NQR_line_MHz": 27.0}}}, "structure": {"cell": {"a": 5.506, "c": 8.797}, "sites": [["Cs", "2g", 0, 0.5, 0.3676], ["Sr", "1a", 0, 0, 0], ["Yb", "1b", 0.5, 0.5, 0], ["Sb", "2g", 0, 0.5, 0.8075]], "relaxed_in": "r²SCAN+rVV10", "starting_structure": "a calculated one from the Open Quantum Materials Database"}, "ground_state": {"method": "r²SCAN+rVV10", "program": "dft", "energy_above_hull_meV_per_atom": 18, "magnetic_order": "none"}, "notes_on_the_results": {"notes": ["In 10²¹ V/m², Vzz comes out as +8.54 (asymmetry 0.00) at Yb. That isn't given as a value, since the f shell may be partly filled, and this calculation can't be relied on for which of its orbitals are filled.", "Among the atoms of Sb, Vzz lies along 2 different directions.", "By Löwdin's projections, Sb's p orbital along the axis of Vzz holds 1.36 electrons, and the two across it 1.32 each on average. These counts move charge from anions to cations, so they compare only between sites with like neighbours, and to about 0.03 electron. In our tests an imbalance of under 0.2 electron followed the gradient poorly.", "The remaining notes are on the crystal's structure and ground state.", "Spin–orbit coupling takes the ground state's density of states at the Fermi level from 0.00 to 2.12 per eV per atom."]}, "run_times": {"this_property": ["r²SCAN+rVV10 single point with electric field gradients (6 atoms, 150 k-points): 37 s on 4 vCPUs (Intel Xeon).", "r²SCAN+rVV10 single point (6 atoms, 150 k-points): 41 s on 4 vCPUs (Intel Xeon).", "Together these used 5.2 vCPU-minutes."]}}